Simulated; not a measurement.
{"formula": "K2AuSb", "space_group": "Cmcm", "property": "barrier to an ion's migration", "of": {"ion": "K", "charge": 1, "mechanism": "interstitial", "path": "the easiest"}, "method": {"name": "HSE06 in a supercell, on paths from nudged elastic bands in the learned potential PET-MAD", "program": "The DFT code, with UPET 0.3.1 and ASE 3.30 for the paths", "known_error": "In our tests on 21 barriers of charged defects in insulators, nearly all of them vacancies, HSE06 missed the measured one by 0.16 eV on average and was too low in 17, where r²SCAN missed by 0.13 eV."}, "notes": ["The barrier is the least energy, above the lowest form of one isolated interstitial, at which the hops that were found join into an endless path. The energy to make the interstitial, its binding to other defects, and zero-point motion are left out.", "The supercell has 64 atoms and repeats every 13.0 Å, with the crystal's lattice held. The interstitial is made by adding K⁺, against a uniform background charge, so no polaron goes with it. The lattice is r²SCAN+rVV10's, and HSE06's own could give another barrier. Nothing is added to HSE06 for the dispersion forces that the ground state's method has. The potential has no notion of charge, so its own energies may be those of another charge.", "The potential's own figures and the hops' lengths come from structures that the learned potential PET-MAD relaxed and DFT didn't. The potential was trained on r²SCAN, and has no notion of charge.", "HSE06 samples the supercell's whole zone with one special k-point.", "The limiting hop is that of DFT's path, and needn't be the one that sets the potential's own barrier.", "The search follows a limited number of forms and hops, and can miss a lower path.", "Fixed settings of the search for hops, unless a run says otherwise: BFGS relaxes the defect's forms to 0.015 eV/Å or for 150 steps, whichever comes first. Each hop is first relaxed halfway along, in up to 5 of the roomiest ways past the atoms in between. Only hops that may bear on a barrier, and a few more, get a band, by one of those ways. Another way gets one only if its middle lies below that band's top, so a lower way can be missed. A band starts with 5 to 9 images between its ends, and has springs of 1 eV/Å² and the improved tangent. FIRE moves it to 0.3 eV/Å or for 25 steps, and then, with its top image climbing and looser limits for the others, to 0.04 eV/Å or for 80 steps. A band that passes a resting place is split there. A top image that hasn't settled is then moved on its own, by BFGS. A hop is given up if its ends relax to other places, if over 0.12 eV/Å is left on its top image, or if an atom jumps over 2.2 Å between images. In a larger cell BFGS relaxes each form and saddle to 0.01 eV/Å or for 110 steps, with a saddle kept from moving along its unstable mode, or along its band if none is found. It counts as lost there if its fastest atom's distance to one of its 4 nearest neighbours changes by over 0.3 Å. Any band still running 120 minutes into the search is stopped, and so is any relaxation at 180 minutes.", "Fixed settings of the denser bands in PET-MAD: up to 12 hops that still have no saddle, and may decide the easiest path or the barrier that was asked for, get such bands from two starts, and keep the lower. Those have 7 to 35 images between their ends, whatever number the run has set, and springs of 5 eV/Å². FIRE moves them whole for up to 250 steps, and only then do their top images climb, by BFGS. They are given up 220 minutes into the search, and in this potential the search's other two limits on time are 180 minutes longer than usual.", "Fixed settings of DFT's correction of a hop: it takes up to 10 quasi-Newton steps, which start from the potential's force constants and move no atom over 0.2 Å. They end once the next is predicted to change the energy by under 0.02 eV, or 0.06 after the last that is allowed, and that change is added. A saddle whose first forces reach 0.15 eV/Å (rms) is also tested by a step off it, if any step is left. HSE06 takes its own such steps after the semilocal functional's, from that one's geometry and force constants wherever it has settled the cell.", "The values leave out spin–orbit coupling.", "The remaining notes are on the crystal's structure and ground state.", "Without spin–orbit coupling, a narrow gap in r²SCAN+rVV10 of a compound of Sb, Te, Hg or Tl can be too wide as well as too narrow."], "caution": "Some of these results are doubtful; see the notes after them.", "values": {"barrier_eV": 0.04, "path_crosses_the_crystal": "in the bc plane", "hops_calculated_in_DFT": [{"between": "form A and form B", "length_Å": 1.16, "saddle_above_the_lowest_form_eV": 0.0}, {"between": "form B and form B", "atoms_move_by_Å": [2.5, 2.04, 1.16], "saddle_above_the_lowest_form_eV": 0.04}, {"between": "form B and form B", "atoms_move_by_Å": [2.96, 2.04, 1.16], "saddle_above_the_lowest_form_eV": 0.06}, {"between": "form B and form C", "atoms_move_by_Å": [1.19, 1.07], "saddle_above_the_lowest_form_eV": 0.06}, {"between": "form B and form C", "atoms_move_by_Å": [2.29, 2.1, 2.04], "saddle_above_the_lowest_form_eV": 0.06}, {"between": "form B and form C", "atoms_move_by_Å": [1.41, 1.16, 1.09], "saddle_above_the_lowest_form_eV": 0.06}, {"between": "form A and form A", "length_Å": 3.21, "direction": "along c", "saddle_above_the_lowest_form_eV": 0.06}, {"between": "form B and form B", "atoms_move_by_Å": [4.14, 1.16, 1.16], "saddle_above_the_lowest_form_eV": 0.06}], "energy_above_the_lowest_form_eV": {"form A": 0.0, "form B": 0.0, "form C": 0.06}, "neighbours_of_the_ion_that_moves_farthest": {"at_the_limiting_saddle": "2 Au at 2.98 to 3.21 Å and 3 K at 3.14 to 3.29 Å", "nearest_other_atom_there": "Sb at 3.45 Å", "nearest_Au_there_had_they_not_moved": "2.38 to 3.15 Å"}, "by_the_learned_potential_alone": {"barrier_without_size_correction_eV": 0.06, "energies_along_the_limiting_hop_without_size_correction_eV": [0.01, 0.05, 0.07, 0.07, 0.05, 0.03, 0.01], "limiting_hop_bows_by_Å": 0.3}}, "structure": {"cell": {"a": 10.383, "b": 7.841, "c": 6.458}, "sites": [["K", "8g", 0.1701, 0.3329, 0.25], ["Au", "4a", 0, 0, 0], ["Sb", "4c", 0, 0.7308, 0.25]], "relaxed_in": "r²SCAN+rVV10", "starting_structure": "a calculated one from the Materials Project"}, "ground_state": {"method": "r²SCAN+rVV10", "program": "dft", "energy_above_hull_meV_per_atom": 0, "magnetic_order": "none"}, "notes_on_the_results": {"notes": ["As the potential relaxes it in this supercell, without DFT, the interstitial can rest in several forms. Form A is at (0.26, 0.50, 0.00), with 1 Au at 2.99 Å and 4 K at 3.04 to 3.45 Å. Form B, which is 0.01 eV higher, is a pair of K atoms 3.08 Å apart, in place of one on a site of K. Form C, which is 0.07 eV higher, is a pair of K atoms 3.07 Å apart, in place of one on a site of K.", "The barrier isn't corrected for the strain between the defect and its periodic copies, which is often worth 0.1 eV. The potential's correction, from a cell of 320 atoms (22.8 Å), wasn't applied, since not every form and saddle could be followed into that cell.", "For comparison, r²SCAN+rVV10 by the DFT code puts the limiting saddle 0.04 eV above the same form of the interstitial, in the same supercell, where HSE06 has 0.04. r²SCAN+rVV10's forces were already small for the interstitial, which it left as the potential had relaxed it.", "On the interstitial as the potential had relaxed it, HSE06 found forces of 0.05 eV/Å (rms), and took 1 step, which moved atoms by up to 0.09 Å. On the saddle as r²SCAN+rVV10 had relaxed it, HSE06 found forces of 0.04 eV/Å (rms), and took 1 step, which moved atoms by up to 0.07 Å.", "Of 40 candidate hops, the potential has a finished band for 19. The search dropped 18 of the 40 beforehand, for lying over about 5 eV halfway or for sliding to another resting place. With no correction for the cell's size, it has the limiting hop's top at 0.07 eV. The lowest hops that this calculation left to the potential are one from form B to form B, in which 4 atoms move together, by 2.59, 2.59, 1.16 and 1.16 Å, with its top at 0.39 eV; one from form A to form C, in which 3 atoms move together, by 3.51, 2.29 and 1.09 Å, at 0.39 eV; one from form A to form B, in which 3 atoms move together, by 2.59, 2.29 and 1.16 Å, at 0.39 eV. Those with no finished band include one from form C to form C, in which 3 atoms move, by 4.08, 1.09 and 1.09 Å, whose roughly relaxed middle lies at 0.62 eV.", "HSE06's barrier was sought only for the easiest path. In the semilocal functional, the easiest path takes 0.04 eV, and joining hops into one network in all three directions takes 0.43 eV, by a calculation that rests partly on structures which only the potential PET-OMat relaxed.", "To the potential this lattice is squeezed, with a mean pressure of 0.5 GPa, which can shift its own values.", "In the supercell the potential has 0.06 eV for the saddle that limits its own easiest path, and on the same structures, with no atom moved, a second potential, PET-OMat, has 0.02 eV."]}, "run_times": {"this_property": ["HSE06 single point, 23 runs: from 10 s (8 atoms, 3×3×3 k-mesh) to 3.3 min (65 atoms, 1 k-point, charged cell) on 16 vCPUs (AMD EPYC), summing to 44 min.", "The learned potential PET-MAD, relaxations and nudged elastic bands for an interstitial's hops, then single points of the smaller cell in PET-OMat (65 atoms, at least 19 paths, minima and saddles relaxed again with 321 atoms): 12 min on 16 vCPUs (AMD EPYC).", "The learned potential PET-MAD, finite-difference Hessian to precondition DFT's steps, 11 runs (65 atoms): 34 to 49 s each on 4 vCPUs, summing to 7.8 min.", "r²SCAN+rVV10 single point, 13 runs (65 atoms, 1 k-point, charged cell): 14 to 19 s each on 16 vCPUs (AMD EPYC), summing to 3.6 min.", "Together these used 17 vCPU-hours."]}}